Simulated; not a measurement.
{"series": "The ions of CoClₙ, in the gas", "what_changes": "the number of Cl ligands, n", "about": "These values are gathered from the members' own records, and the series may have further members that aren't given here. A pair of members is compared in the methods that have both. The methods disagree on it if two put it in opposite orders, each by more than any stated margin, and it's otherwise too close to tell if one is within that margin. Signs are counted likewise. A percentage is null where the mean size is within the margin. Agreement between methods doesn't show that they're right.", "quantities": [{"quantity": "the vertical ionisation energy, in eV", "methods_and_checks": ["Single points in PySCF, in a triple-zeta basis with diffuse functions (quadruple zeta for CCSD(T)), on ωB97X-D3(BJ) structures, with a shared spin–orbit shift and, unless the value is vertical, zero-point energy. A member may never have been made. The check that follows covers only the members that are marked as within it. On 24 measured vertical ionisation energies of transition metals' compounds (d⁰ and d¹⁰ halides and oxides, metallocenes and two carbonyls), ωB97M-V is off by a mean of 0.22 eV (2.3%), which passes the limit of 5% that was set beforehand, as do its trends."], "members": [{"member": "CoCl", "note": "The lowest state of CoCl⁺ at the neutral's structure differs from the neutral's by more than one electron's orbital, so a spectrum's first strong band may be another's. In the reference determinant of CCSD(T), CoCl is a mixture of spins (⟨S²⟩ is 2.62, against 2.00 for a pure triplet), which makes CCSD(T) and B2GP-PLYP-D3(BJ) less sure. Its own record has more doubts.", "ωB97M-V": 8.77, "PBE0-D3(BJ)": 8.61, "r²SCAN-D4": 8.72, "B2GP-PLYP-D3(BJ)": 8.27, "CCSD(T)": 8.57}, {"member": "CoCl2", "ωB97M-V": 10.92, "PBE0-D3(BJ)": 10.46, "r²SCAN-D4": 10.01, "B2GP-PLYP-D3(BJ)": 10.7, "CCSD(T)": 10.7}, {"member": "CoCl3", "ωB97M-V": 11.4, "PBE0-D3(BJ)": 11.08, "r²SCAN-D4": 10.67, "B2GP-PLYP-D3(BJ)": 11.5, "CCSD(T)": 11.28}], "agreement": {"margin": 0.05, "all methods": {"on_each_member's_sign": {"agree": 3, "disagree": 0}, "on_each_pair's_order": {"agree": 3, "disagree": 0}}, "PBE0-D3(BJ) against ωB97M-V": {"on_each_member's_sign": {"agree": 3, "disagree": 0}, "on_each_pair's_order": {"agree": 3, "disagree": 0}, "mean_difference": -0.313, "mean_absolute_difference_as_percent_of_the_mean_size": 3.0, "mean_absolute_difference_in_changes_between_members_as_percent_of_their_mean_size": 11.4}, "r²SCAN-D4 against ωB97M-V": {"on_each_member's_sign": {"agree": 3, "disagree": 0}, "on_each_pair's_order": {"agree": 3, "disagree": 0}, "mean_difference": -0.563, "mean_absolute_difference_as_percent_of_the_mean_size": 5.4, "mean_absolute_difference_in_changes_between_members_as_percent_of_their_mean_size": 32.7}, "B2GP-PLYP-D3(BJ) against ωB97M-V": {"on_each_member's_sign": {"agree": 3, "disagree": 0}, "on_each_pair's_order": {"agree": 3, "disagree": 0}, "mean_difference": -0.207, "mean_absolute_difference_as_percent_of_the_mean_size": 2.6, "mean_absolute_difference_in_changes_between_members_as_percent_of_their_mean_size": 22.8}, "CCSD(T) against ωB97M-V": {"on_each_member's_sign": {"agree": 3, "disagree": 0}, "on_each_pair's_order": {"agree": 3, "disagree": 0}, "mean_difference": -0.18, "mean_absolute_difference_as_percent_of_the_mean_size": 1.7, "mean_absolute_difference_in_changes_between_members_as_percent_of_their_mean_size": 3.8}}}, {"quantity": "the adiabatic ionisation energy, in eV", "methods_and_checks": ["Single points in PySCF, in a triple-zeta basis with diffuse functions (quadruple zeta for CCSD(T)), on ωB97X-D3(BJ) structures, with a shared spin–orbit shift and, unless the value is vertical, zero-point energy. A member may never have been made. Each ion has the lowest form that any start reached. Other isomers weren't searched for, and may lie lower. The check that follows covers only the members that are marked as within it. On 23 measured adiabatic ionisation energies of transition metals' compounds (small oxides, carbonyls, Cp compounds and three monofluorides), ωB97M-V is off by a mean of 0.22 eV (2.9%), which passes the limit of 5% that was set beforehand, as do its trends."], "members": [{"member": "CoCl", "note": "In the reference determinant of CCSD(T), CoCl is a mixture of spins (⟨S²⟩ is 2.62, against 2.00 for a pure triplet), which makes CCSD(T) and B2GP-PLYP-D3(BJ) less sure. In B2GP-PLYP-D3(BJ), CoCl slid away from the electronic state that it started in.", "ωB97M-V": 8.75, "PBE0-D3(BJ)": 8.59, "r²SCAN-D4": 8.7, "B2GP-PLYP-D3(BJ)": 8.26, "CCSD(T)": 8.55}, {"member": "CoCl2", "ωB97M-V": 10.82, "PBE0-D3(BJ)": 10.39, "r²SCAN-D4": 9.96, "B2GP-PLYP-D3(BJ)": 10.62, "CCSD(T)": 10.61}, {"member": "CoCl3", "note": "CoCl3⁺ has 1 new Cl–Cl contact at a bonding distance (2.00 Å). So this value isn't comparable with an intact ion's. In r²SCAN-D4 the adiabatic ionisation energy is above the vertical one, by up to 0.81 eV in electronic energy, which a method's own lowest structures and states couldn't give. These are single points on ωB97X-D3(BJ)'s, so at least one of the two values is poor there. In r²SCAN-D4, CoCl3⁺ slid away from the electronic state that it started in.", "ωB97M-V": 10.55, "PBE0-D3(BJ)": 10.81, "r²SCAN-D4": 11.45, "B2GP-PLYP-D3(BJ)": 10.74, "CCSD(T)": 10.87}], "agreement": {"margin": 0.05, "all methods": {"on_each_member's_sign": {"agree": 3, "disagree": 0}, "on_each_pair's_order": {"agree": 2, "disagree": 1}}, "PBE0-D3(BJ) against ωB97M-V": {"on_each_member's_sign": {"agree": 3, "disagree": 0}, "on_each_pair's_order": {"agree": 2, "disagree": 1}, "mean_difference": -0.11, "mean_absolute_difference_as_percent_of_the_mean_size": 2.8, "mean_absolute_difference_in_changes_between_members_as_percent_of_their_mean_size": 33.3}, "r²SCAN-D4 against ωB97M-V": {"on_each_member's_sign": {"agree": 3, "disagree": 0}, "on_each_pair's_order": {"agree": 2, "disagree": 1}, "mean_difference": -0.00333, "mean_absolute_difference_as_percent_of_the_mean_size": 6.0, "mean_absolute_difference_in_changes_between_members_as_percent_of_their_mean_size": 85.0}, "B2GP-PLYP-D3(BJ) against ωB97M-V": {"on_each_member's_sign": {"agree": 3, "disagree": 0}, "on_each_pair's_order": {"agree": 2, "disagree": 1}, "mean_difference": -0.167, "mean_absolute_difference_as_percent_of_the_mean_size": 2.9, "mean_absolute_difference_in_changes_between_members_as_percent_of_their_mean_size": 32.9}, "CCSD(T) against ωB97M-V": {"on_each_member's_sign": {"agree": 3, "disagree": 0}, "on_each_pair's_order": {"agree": 2, "disagree": 1}, "mean_difference": -0.03, "mean_absolute_difference_as_percent_of_the_mean_size": 2.4, "mean_absolute_difference_in_changes_between_members_as_percent_of_their_mean_size": 25.6}}}, {"quantity": "the adiabatic electron affinity, in eV", "methods_and_checks": ["Single points in PySCF, in a triple-zeta basis with diffuse functions (quadruple zeta for CCSD(T)), on ωB97X-D3(BJ) structures, with a shared spin–orbit shift and, unless the value is vertical, zero-point energy. A member may never have been made. Each ion has the lowest form that any start reached. Other isomers weren't searched for, and may lie lower. The check that follows covers only the members that are marked as within it. On 36 measured adiabatic electron affinities of transition metals' compounds (mostly oxides and carbonyls, with only two halides), ωB97M-V is off by a mean of 0.20 eV (9.8%), which passes the limit of 12% that was set beforehand, as do its trends."], "members": [{"member": "CoCl", "note": "In the reference determinant of CCSD(T), CoCl is a mixture of spins (⟨S²⟩ is 2.62, against 2.00 for a pure triplet), which makes CCSD(T) and B2GP-PLYP-D3(BJ) less sure. In B2GP-PLYP-D3(BJ), CoCl slid away from the electronic state that it started in.", "ωB97M-V": 1.36, "PBE0-D3(BJ)": 1.46, "r²SCAN-D4": 1.57, "B2GP-PLYP-D3(BJ)": 1.7, "CCSD(T)": 1.58}, {"member": "CoCl2", "note": "In the reference determinant of B2GP-PLYP-D3(BJ), CoCl2⁻ is a mixture of spins (⟨S²⟩ is 2.17, against 2.00 for a pure triplet), which makes B2GP-PLYP-D3(BJ) less sure.", "ωB97M-V": 2.53, "PBE0-D3(BJ)": 2.42, "r²SCAN-D4": 2.52, "B2GP-PLYP-D3(BJ)": 2.69, "CCSD(T)": 2.48}, {"member": "CoCl3", "ωB97M-V": 4.62, "PBE0-D3(BJ)": 4.29, "r²SCAN-D4": 3.75, "B2GP-PLYP-D3(BJ)": 4.54, "CCSD(T)": 4.41}], "agreement": {"margin": 0.05, "all methods": {"on_each_member's_sign": {"agree": 3, "disagree": 0}, "on_each_pair's_order": {"agree": 3, "disagree": 0}}, "PBE0-D3(BJ) against ωB97M-V": {"on_each_member's_sign": {"agree": 3, "disagree": 0}, "on_each_pair's_order": {"agree": 3, "disagree": 0}, "mean_difference": -0.113, "mean_absolute_difference_as_percent_of_the_mean_size": 6.3, "mean_absolute_difference_in_changes_between_members_as_percent_of_their_mean_size": 13.2}, "r²SCAN-D4 against ωB97M-V": {"on_each_member's_sign": {"agree": 3, "disagree": 0}, "on_each_pair's_order": {"agree": 3, "disagree": 0}, "mean_difference": -0.223, "mean_absolute_difference_as_percent_of_the_mean_size": 12.8, "mean_absolute_difference_in_changes_between_members_as_percent_of_their_mean_size": 33.1}, "B2GP-PLYP-D3(BJ) against ωB97M-V": {"on_each_member's_sign": {"agree": 3, "disagree": 0}, "on_each_pair's_order": {"agree": 3, "disagree": 0}, "mean_difference": 0.14, "mean_absolute_difference_as_percent_of_the_mean_size": 6.8, "mean_absolute_difference_in_changes_between_members_as_percent_of_their_mean_size": 12.9}, "CCSD(T) against ωB97M-V": {"on_each_member's_sign": {"agree": 3, "disagree": 0}, "on_each_pair's_order": {"agree": 3, "disagree": 0}, "mean_difference": -0.0133, "mean_absolute_difference_as_percent_of_the_mean_size": 5.6, "mean_absolute_difference_in_changes_between_members_as_percent_of_their_mean_size": 13.2}}}, {"quantity": "the peak of the total cross section for ionisation by electrons, in Å²", "methods_and_checks": ["The binary-encounter-Bethe (BEB) model, on PySCF's Hartree–Fock orbitals with its threshold moved to DFT's ionisation energy, or on G₀W₀'s levels from ωB97X-D3(BJ). Both have core potentials beyond Ne. On 1 measured peak cross section of a transition metal's compound, BEB on Hartree–Fock's levels is off by 0.30 Å² (2.0%), but that is too few to judge."], "members": [{"member": "CoCl", "note": "Hartree–Fock settled in another electronic state than DFT's, so the sum on its levels is rougher than usual. In the reference determinant of CCSD(T), CoCl is a mixture of spins (⟨S²⟩ is 2.62, against 2.00 for a pure triplet), which makes CCSD(T) and B2GP-PLYP-D3(BJ) less sure. Its own record has more doubts.", "BEB on Hartree–Fock's levels": 6.58, "BEB on G₀W₀'s levels": 7.6}, {"member": "CoCl2", "BEB on Hartree–Fock's levels": 8.89, "BEB on G₀W₀'s levels": 9.72}, {"member": "CoCl3", "BEB on Hartree–Fock's levels": 11.3, "BEB on G₀W₀'s levels": 12.7}], "agreement": {"BEB on G₀W₀'s levels against BEB on Hartree–Fock's levels": {"on_each_member's_sign": {"agree": 3, "disagree": 0}, "on_each_pair's_order": {"agree": 3, "disagree": 0}, "mean_difference": 1.08, "mean_absolute_difference_as_percent_of_the_mean_size": 12.1, "mean_absolute_difference_in_changes_between_members_as_percent_of_their_mean_size": 12.1}}}, {"quantity": "the mean static electronic polarisability, in Å³", "methods_and_checks": ["ωB97M-V without its VV10 term, in PySCF, with all electrons in x2c-TZVPPall and diffuse functions. The polarisability is the electronic part alone, from the dipole in small static fields. The check that follows covers only the members that are marked as within it. On 16 measured polarisabilities (of hydrides, halides, three metallocenes and OsO4), ωB97M-V is off by a mean of 0.31 Å³ (3.6%), which passes the limit of 6% that was set beforehand, as do its trends."], "members": [{"member": "CoCl", "note": "In the reference determinant of CCSD(T), CoCl is a mixture of spins (⟨S²⟩ is 2.62, against 2.00 for a pure triplet), which makes CCSD(T) and B2GP-PLYP-D3(BJ) less sure. In B2GP-PLYP-D3(BJ), CoCl slid away from the electronic state that it started in.", "ωB97M-V": 7.02}, {"member": "CoCl2", "ωB97M-V": 8.24}, {"member": "CoCl3", "ωB97M-V": 12.1}]}]}